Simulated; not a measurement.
{"formula": "La3Pt3Bi4", "space_group": "I-43d", "property": "electric field gradients and quadrupole couplings", "method": {"name": "r²SCAN+rVV10", "program": "dft", "known_error": "These runs use's own PAW data, which differ from the ground state's."}, "notes": ["Spin–orbit coupling is left out, which can move the gradients at and beside Pt and Bi. In our tests it moved some heavy elements' by next to nothing, and Bi's in Bi₂Se₃ by over half.", "We haven't compared a gradient at Pt with measurement, so the known error doesn't cover it."], "caution": "Some of these results are doubtful; see the notes after them.", "structure": {"cell": {"a": 10.172}, "sites": [["La", "12a", 0.375, 0, 0.25], ["Pt", "12b", 0.875, 0, 0.25], ["Bi", "16c", 0.0845, 0.0845, 0.0845]], "relaxed_in": "r²SCAN+rVV10", "starting_structure": "a calculated one from the Materials Project"}, "values": {"sites": {"La": {"Vzz_1e21_V_per_m2": 6.57, "asymmetry": 0.0, "isotope": "139La", "quadrupole_coupling_size_MHz": 32.7, "highest_NQR_line_MHz": 7.01}, "Pt": {"Vzz_1e21_V_per_m2": -5.27, "asymmetry": 0.0}, "Bi": {"Vzz_1e21_V_per_m2": -44.4, "asymmetry": 0.0, "Vzz_axis": "along ⟨111⟩", "isotope": "209Bi", "quadrupole_coupling_size_MHz": 453, "highest_NQR_line_MHz": 75.6}}}, "ground_state": {"method": "r²SCAN+rVV10", "program": "dft", "energy_above_hull_meV_per_atom": 9, "magnetic_order": "none"}, "notes_on_the_results": {"notes": ["The gradients are for atoms at rest. Vzz is the tensor's principal value of largest size. A coupling is the size of eQVzz/h, for the isotope's tabulated quadrupole moment Q (Stone, IAEA, INDC(NDS)-0833, 2021, and for Bi arXiv:2503.19488).", "Among the atoms of Bi, Vzz lies along 4 different directions.", "By Löwdin's projections in the DFT code, Bi's p orbital along the axis of Vzz holds 1.27 electrons, and the two across it 1.09 each on average. These counts move charge from anions to cations, so they compare only between sites with like neighbours, and to about 0.03 electron. In our tests an imbalance of under 0.2 electron followed the gradient poorly.", "The gradient at Pt is what is left of large parts that cancel.", "At La and Pt, a coarser mesh of k-points may change the gradient by up to a quarter, or by 0.04 × 10²¹ V/m² where it is small."]}, "run_times": {"this_property": ["r²SCAN+rVV10 single point with electric field gradients (20 atoms, 8×8×8 k-mesh): 4.8 min on 4 vCPUs (Intel Xeon).", "r²SCAN+rVV10 single point with electric field gradients on a coarser k-mesh as a check (20 atoms, 6×6×6 k-mesh): 34 s on 4 vCPUs (Intel Xeon).", "r²SCAN+rVV10 single point (20 atoms, 6×6×6 k-mesh): 27 s on 16 vCPUs (AMD EPYC).", "Together these used 29 vCPU-minutes."]}}